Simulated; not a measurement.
{"formula": "Pt3Ge", "space_group": "I4/mcm", "property": "core-level shift in X-ray photoemission", "of": {"line": "Pt 4f", "reference": "platinum, in space group 225"}, "method": {"name": "r²SCAN without spin–orbit coupling, with a core electron lifted to the Fermi level on one atom in a supercell of 32 atoms, and the valence electrons relaxed (ΔSCF). Our own script subtracts the reference crystal's result", "program": "VASP 6.6.1", "known_error": "In our tests on 43 lines of metals it missed the measured shifts by 0.3 eV on average, and Pd's and Pt's in intermetallics were about 0.6 too high."}, "notes": ["The sites of Pt are numbered as the structure lists them, and a value without a site is the mean over its atoms.", "A positive shift is a higher binding energy than the reference's. The initial-state part is from the level's depth in the ground state, and the screening part is positive where the hole is screened less well than in the reference. Satellites, vibrations and surfaces are left out.", "The level's depth is from the crystal's own cell, and the screening part from two runs of the supercell with the same settings, with the hole and without. There the hole's atom is a species of its own, and the others may have softer PAW files.", "The reference was calculated at its measured structure.", "The remaining notes are on the crystal's structure and ground state.", "A real form can lie above another if it is made at high pressure or temperature. DFT can also misrank two forms, as r²SCAN puts rutile above anatase, and hcp Co above bcc."], "caution": "The crystal's structure or ground state is in some doubt; see the notes after the results.", "values": {"binding_energy_from_the_fermi_level_eV": 71.6, "binding_energy_shift_eV": 0.53, "initial_state_part_eV": 0.02, "screening_part_eV": 0.51, "binding_energy_from_the_fermi_level_by_site_eV": {"Pt1": 71.51, "Pt2": 71.65}, "binding_energy_shift_by_site_eV": {"Pt1": 0.44, "Pt2": 0.58}, "initial_state_part_by_site_eV": {"Pt1": -0.06, "Pt2": 0.06}, "screening_part_by_site_eV": {"Pt1": 0.5, "Pt2": 0.52}, "counted_from": "the Fermi level", "reference_counted_from": "the Fermi level"}, "structure": {"cell": {"a": 5.531, "c": 7.989}, "sites": [["Pt", "4a", 0, 0, 0.25], ["Pt", "8h", 0.1914, 0.6914, 0], ["Ge", "4b", 0, 0.5, 0.25]], "relaxed_in": "r²SCAN", "starting_structure": "a calculated one from the Materials Project"}, "ground_state": {"method": "r²SCAN", "program": "our DFT code", "energy_above_hull_meV_per_atom": 13, "magnetic_order": "none"}, "notes_on_the_results": {"notes": ["The remaining notes are on the crystal's structure and ground state.", "Another structure of this formula, one built by analogy with a form of Pt₃Si, in space group C2/m, lies 11 meV per atom below the crystal.", "Spin–orbit coupling takes the ground state's density of states at the Fermi level from 0.17 to 0.20 per eV per atom."]}, "run_times": {"this_property": ["VASP, r²SCAN ground state with its core levels, 2 runs: 17 s (1 atom, 24×24×24 k-mesh) and 82 s (8 atoms, 9×9×9 k-mesh) on 16 vCPUs (AMD EPYC).", "VASP, r²SCAN ΔSCF core-level binding energy from a ground state and a core-hole run, 3 runs: from 3.4 min to 12 min (both of those: 32 atoms, 48 k-points) on 16 vCPUs, summing to 20 min.", "Together these used 5.8 vCPU-hours.", "Its runs, timed or not, include those on its reference."]}}